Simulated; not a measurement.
{"formula": "DyBi2O4I", "space_group": "P4/mmm", "property": "refractive index and optical absorption", "method": {"name": "r²SCAN by independent particles, moved to HSE06's gap, without excitons, local fields, phonons or spin–orbit coupling", "program": "our DFT code"}, "notes": ["If p, d or f levels of Bi and I form a band edge, spin–orbit coupling mixes them, which can shrink the spread between polarisations. The 4f electrons of Dy are held in the core, so every transition from or to them is missing, and the real crystal can absorb light below these onsets.", "The onsets share the error of HSE06's gap. In our tests on 56 compounds of Tl, Pb or Bi, HSE06 without spin–orbit coupling missed the measured gap by 0.5 eV on average, and was usually too wide.", "The remaining notes are on the crystal's structure and ground state.", "Dy is calculated as trivalent, with its 4f electrons held in the core, so their moment and levels are left out. Its PAW file is pslibrary's, regenerated with an added f projector that was set by agreement with VASP.", "The gap in r²SCAN is typically 20 to 30% too narrow, by our tests.", "With spin–orbit coupling a gap in r²SCAN is usually too narrow, so it needn't be nearer the real one than the gap without.", "The ground state's values with spin–orbit coupling are our DFT code's without it, plus the changes that VASP finds in r²SCAN, since our DFT code can't add it with our PAW files that hold 4f electrons in the core."], "caution": "Some of these results are doubtful; see the notes after them.", "values": {"refractive_index_at_long_wavelengths": 2.41, "electronic_permittivity": 5.82, "refractive_index_at_589_nm": 2.56, "refractive_index_at_589_nm_by_polarisation": {"across c": 2.59, "along c": 2.48}, "birefringence_at_long_wavelengths": 0.088, "birefringence_at_589_nm": 0.112, "abbe_number": null, "onset_of_direct_absorption_at_1_per_μm_eV": 2.71, "onset_above_band_gap_eV": 0.54, "onset_of_direct_absorption_at_10_per_μm_eV": 3.56, "direct_absorption_at_589_nm_per_μm": 0, "efficiency_of_an_ideal_solar_cell_0.5_μm_thick_by_direct_absorption_percent": 6.5}, "structure": {"cell": {"a": 3.907, "c": 9.677}, "sites": [["Dy", "1a", 0, 0, 0], ["Bi", "2h", 0.5, 0.5, 0.2543], ["O", "4i", 0, 0.5, 0.1414], ["I", "1b", 0, 0, 0.5]], "relaxed_in": "r²SCAN", "starting_structure": "a measured one from the Crystallography Open Database"}, "ground_state": {"method": "r²SCAN", "program": "our DFT code", "energy_above_hull_meV_per_atom": 0, "magnetic_order_without_4f_moments": "none"}, "notes_on_the_results": {"notes": ["Every transition is moved up by 0.44 eV, which makes the least direct gap 2.67 eV, as in HSE06. The band gap in HSE06 is 2.17 eV, and without phonons nothing is absorbed between the two.", "The transition across r²SCAN's least direct gap, at Γ, is allowed: its Kane energy 2|p|²/m is 4.69 eV, as a mean over polarisations (7.0 across c and 0.00 along c). That is summed over the 2 transitions within about 0.03 eV of the lowest.", "Some polarisation reaches 1 per μm at 2.69 eV, and at 2.95 eV all of them do, a spread of 0.26 eV. By axis, it is first reached at 2.69 eV across c and 2.95 eV along c.", "Up to 10 eV, the mean ε₂, smoothed, has peaks of 11 at 6.2 eV and 5.1 at 8.0 eV.", "The mean index rises by 0.1445 from 656 to 486 nm, for an Abbe number of 10.8, which doesn't count, since the crystal absorbs at or near those wavelengths.", "Sunlight (AM1.5G) offers 11.1 mA/cm² above the band gap of 2.17 eV, of which a film 500 nm thick on a mirror, with no reflection at its front, absorbs 3.8 by direct transitions. With only the radiative loss of a perfect absorber with that gap, a film's efficiency would be 6.5%. With so indirect a gap a real film also absorbs with a phonon's help, as silicon does, and could be far more efficient.", "Spin–orbit coupling, which is left out, narrows the least direct gap by an estimated 0.60 eV, and may move the onsets by as much. The absorption at 589 nm could then be much stronger. A solar cell's efficiency could be far from this one.", "The remaining notes are on the crystal's structure and ground state.", "The ground state's band edges weren't searched for again with spin–orbit coupling, so its gap with that may be too wide."], "on_the_method": {"known_error": "We have no test with 4f electrons held in the core, and in our tests on 54 other crystals with direct gaps over 1.2 eV, it missed the refractive index measured below the gap by 3% on average."}}, "run_times": {"this_property": ["Our DFT code, HSE06 single point with band energies (8 atoms, 64 k-points, bands at 1 k-point): 25 s on 16 vCPUs (Intel Xeon).", "Our DFT code, r²SCAN single point with independent-particle optics, 2 runs (8 atoms, 100 k-points): 8 s (1 k-point for the optics, 19 empty bands) and 73 s (35 empty bands) on 4 vCPUs (AMD EPYC).", "Together these used 12 vCPU-minutes."]}}